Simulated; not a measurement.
{"formula": "SrCuCmS3", "space_group": "Cmcm", "property": "refractive index and optical absorption", "method": {"name": "r²SCAN by independent particles, moved to HSE06's gap, without excitons, local fields, phonons or spin–orbit coupling", "program": "dft", "known_error": "We have no test on magnets, and in our tests on 54 other crystals with direct gaps over 1.2 eV, it missed the refractive index measured below the gap by 3% on average."}, "notes": ["In a magnet one shift for all transitions is crude, and those within an ion's own shell, which colour many such crystals, are missing. If p, d or f levels of Cm form a band edge, spin–orbit coupling mixes them, which can brighten a weak or forbidden transition, though not one that parity forbids, and can shrink the spread between polarisations. r²SCAN misplaces the f levels of Cm, so the transitions from or to them are unreliable.", "Spin–orbit coupling, which is left out, narrows the band gap by an estimated 0.06 eV, and may move the onsets by as much.", "The onsets share the error of HSE06's gap. We have no test on such magnets, and in our tests on four magnetic dioxides of actinides HSE06 missed the measured gap by 0.3 eV on average.", "The remaining notes are on the crystal's structure and ground state.", "Nearly all the compounds of Cm from which the hull is built are copies of like elements' compounds, so a missing competing phase is likelier than usual.", "The gap in r²SCAN is typically 20 to 30% too narrow, by our tests.", "r²SCAN can choose the wrong magnetic order, or give one to a crystal that really has none."], "structure": {"cell": {"a": 3.978, "b": 13.018, "c": 10.439}, "sites": [["Sr", "4c", 0, 0.2512, 0.25], ["Cu", "4c", 0, 0.5273, 0.25], ["Cm", "4a", 0, 0, 0], ["S", "4c", 0, 0.924, 0.25], ["S", "8f", 0, 0.3623, 0.575]], "relaxed_in": "r²SCAN", "starting_structure": "a guess, made by putting other elements into another crystal's structure, with its cell estimated from like compounds, by learned potentials and a fit to DFT's volumes"}, "values": {"refractive_index_at_long_wavelengths": 2.48, "electronic_permittivity": 6.13, "refractive_index_at_589_nm": 2.64, "refractive_index_at_589_nm_by_polarisation": {"along a": 2.68, "along b": 2.56, "along c": 2.69}, "birefringence_at_long_wavelengths": 0.105, "birefringence_at_589_nm": 0.129, "abbe_number": null, "onset_of_direct_absorption_at_1_per_μm_eV": 2.89, "onset_above_band_gap_eV": 0.62, "onset_of_direct_absorption_at_10_per_μm_eV": 3.38, "direct_absorption_at_589_nm_per_μm": 0, "efficiency_of_an_ideal_solar_cell_0.5_μm_thick_by_direct_absorption_percent": 5.2}, "ground_state": {"method": "r²SCAN", "program": "dft", "energy_above_hull_meV_per_atom": 0, "magnetic_order": "antiferromagnetic"}, "notes_on_the_results": {"notes": ["Every transition is moved up by 0.66 eV, which makes the least direct gap 2.48 eV, as in HSE06. The band gap in HSE06 is 2.27 eV, and without phonons nothing is absorbed between the two.", "The transition across r²SCAN's least direct gap is weak: its Kane energy 2|p|²/m is 0.04 eV, as a mean over polarisations (0.02 along a, 0.00 along b and 0.09 along c). That is summed over the 2 transitions within about 0.03 eV of the lowest. The first transition at that point whose mean Kane energy is 1 eV or more lies 1.43 eV higher.", "Direct absorption that is under 1 per μm, but can still matter in a thick piece, begins at the least direct gap of 2.48 eV.", "Some polarisation reaches 1 per μm at 2.85 eV, and at 3.07 eV all of them do, a spread of 0.22 eV. By axis, it is first reached at 2.98 eV along a, 2.85 eV along b and 3.07 eV along c.", "Up to 9 eV, the mean ε₂, smoothed by 0.1 eV, has peaks of 8.4 at 4.6 eV and 7.1 at 8.3 eV.", "The mean index rises by 0.1594 from 656 to 486 nm, for an Abbe number of 10.3, which doesn't count, since the crystal absorbs at or near those wavelengths.", "Sunlight (AM1.5G) offers 9.5 mA/cm² above the band gap of 2.27 eV, of which a film 500 nm thick on a mirror, with no reflection at its front, absorbs 2.9 by direct transitions. With only the radiative loss of a perfect absorber with that gap, a film's efficiency would be 5.2%."]}, "run_times": {"this_property": ["HSE06 single point with band energies (24 atoms, 12 k-points, bands at 6 k-points, spin-polarised): 14 min on 16 vCPUs (Intel Xeon).", "r²SCAN single point with independent-particle optics, 2 runs (24 atoms, 96 k-points, spin-polarised): 1.9 min (1 k-point for the optics, 108 empty bands) and 79 min (169 empty bands, k·p interpolation between the k-points) on 16 vCPUs (Intel Xeon).", "Together these used 25 vCPU-hours."]}}